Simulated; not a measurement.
{"formula": "As2Se3", "space_group": "Pnma", "property": "point defect", "of": {"defect": "N on Se's site", "site": ["Se", "4c", 0.2081, 0.25, 0.313]}, "method": {"name": "HSE06 supercell at one k-point, with the atoms held where r²SCAN+rVV10 left them after a search in PBEsol, and corrected for its size", "program": "VASP 6.6.1, with our DFT code for the band gap and the permittivities, and pydefect 0.10.1 for the correction", "known_error": "Only two deep acceptors' levels were checked, which were 0.06 and 0.13 eV deeper than measured."}, "notes": ["Only the nearest neighbours are listed, so longer bonds may be left out."], "caution": "Some of these results are doubtful; see the notes after them.", "structure": {"cell": {"a": 11.735, "b": 3.711, "c": 11.447}, "sites": [["As", "4c", 0.0521, 0.25, 0.1738], ["As", "4c", 0.3696, 0.25, 0.9599], ["Se", "4c", 0.0564, 0.25, 0.6239], ["Se", "4c", 0.2081, 0.25, 0.313], ["Se", "4c", 0.3675, 0.25, 0.5557]], "relaxed_in": "r²SCAN+rVV10", "starting_structure": "a calculated one from the Open Quantum Materials Database"}, "values": {"host_band_gap_eV": 1.28, "stable_charges": [1, -1], "transition_levels": [{"charges": "+1/-1", "above_valence_band_eV": 0.22, "below_conduction_band_eV": 1.05}]}, "ground_state": {"method": "r²SCAN+rVV10", "program": "our DFT code", "energy_above_hull_meV_per_atom": 34, "magnetic_order": "none"}, "notes_on_the_results": {"notes": ["The perfect crystal gains by a distortion that a defect or a carrier set off in another calculation, so it is probably unstable at 0 K, and these numbers are for the undistorted form.", "Charges from +1 to −1 were calculated, in a supercell of 60 atoms whose images lie 11.1 Å apart. There, at one mean-value k-point, away from Γ, VASP relaxed ten defect structures with PBEsol, and then, with r²SCAN+rVV10, the best at each charge that the defect held. A relaxation stops, often at its first step in the second functional, once it is predicted to gain under 4 meV more in the first or 8 meV in the second, and that gain is counted. One that runs out of steps may have up to 50 meV left. The size correction (after Kumagai and Oba) uses a static permittivity of 10 to over 200 by axis. Of three sites it is on the one that is lowest at a charge of −1, by 0.15 and 0.36 eV in PBEsol. Its other charges were started only there, and on another site its levels may differ.", "VASP then ran HSE06 on three of the defect's structures and on the perfect cell, with the atoms held. Those are the states that were stable in r²SCAN or might become so, and the hybrid hasn't tested any other charge. The valence-band top is the perfect cell's highest level, moved by r²SCAN's step from its k-point to the true top, and the gap of 1.3 eV is HSE06's by our DFT code.", "As the Fermi level rises through the gap, the defect's charge goes from +1 to −1. (+1/−1) lies 0.22 eV above the valence-band top and 1.05 eV below the conduction-band bottom. It takes more than one electron at once (negative U), and there the charge 0 lies 0.22 eV higher by a hydrogen-like estimate.", "Counting from the valence-band top, the study from r²SCAN+rVV10's energies, in the same gap, has (+1/−1) at 0.08 eV.", "At a charge of −1, it has 3 As at 1.91 to 1.96 Å, where Se had 3 As at 2.43 to 2.66 Å, and lies 0.7 Å off the site. At a charge of +1, it has 1 Se at 1.92 Å and 2 As at 1.95 Å, where Se had 3 As at 2.43 to 2.66 Å (of which 1 As is now 4.31 Å away), and lies 1.3 Å off the site, and one As atom has moved 0.9 Å away from the defect's site.", "The remaining notes are on the crystal's structure and ground state.", "The crystal lies 34 meV per atom above another structure of this formula, a measured one (COD 9011471) in space group P2_1/c, whose strongest bonds, judged by their lengths, form layers.", "At its size, the gap in r²SCAN+rVV10 is typically 20 to 40% too narrow, by our tests, and can be under half the real one."]}, "run_times": {"this_property": ["Our DFT code, r²SCAN single point, 2 runs (20 atoms): 15 s (16 k-points) and 38 s (90 k-points) on 4 vCPUs (AMD EPYC).", "Our DFT code, r²SCAN single point with band energies, 3 runs (20 atoms, 48 k-points): from 15 s (bands at 15 k-points) to 61 s (bands at 89 k-points) on 16 vCPUs, summing to 93 s.", "Our DFT code, r²SCAN single point with band energies (20 atoms, 48 k-points, bands at 4 k-points): 29 s on 4 vCPUs (AMD EPYC).", "Our DFT code, HSE06 single point with band energies (20 atoms, 32 k-points, bands at 4 k-points): 4.0 min on 32 vCPUs (AMD EPYC).", "Our DFT code, r²SCAN DFPT Γ-point phonons, permittivity and Born charges with their ground state (20 atoms, 48 k-points, 400-point k-mesh for the field's response in a reduced basis): 48 min on 16 vCPUs (AMD EPYC).", "Our DFT code, r²SCAN DFPT permittivity and Born charges with their ground state (20 atoms, 180 k-points, further k-points of its own for the field's response): 6.8 min on 16 vCPUs (AMD EPYC).", "Our DFT code, r²SCAN DFPT Γ-point phonons with their ground state (20 atoms, 180 k-points): 4.2 min on 16 vCPUs (AMD EPYC).", "pydefect, finite-size charge corrections, 11 runs: 2 to 4 s each on 4 vCPUs (Intel Xeon), summing to 25 s.", "Its runs, timed or not, include those on the perfect crystal, and the semilocal search for the defect's structures."]}}